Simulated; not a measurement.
{"material": "amorphous Ta₅₄Zr₄₆ oxide", "family": "optical oxide films and glasses", "design": {"base": "Ta", "second": "Zr", "second_percent": 46, "third": null, "third_percent": 0, "fourth": null, "fourth_percent": 0}, "nominal_atomic_percent": {"O": 69.42, "Ta": 16.51, "Zr": 14.07}, "method": "One cell of this glass, which learned potentials quenched from the melt and DFT then relaxed. One cell's values scatter about the glass's. Springs kept the hot anions from pairing. So fast a quench leaves more disorder than a real glass has, and the composition may really crystallise or unmix. VASP then calculated the cells in r²SCAN+rVV10 at one k-point, without spin. A learned potential proposes how the ions follow a strain or a field, and directions in which it slides are pinned. That can leave one cell's modulus a fifth too high. The moduli are Voigt's averages, an upper bound. Neighbours are counted within 1.32 times the cation's usual distance to its three nearest anions, and their means are over the cations. The mean bond length averages each kind of bond's median. The formation energy is from the elements' crystals and molecules, with no correction. The electrons' responses are plain r²SCAN's. The spectrum is of independent electrons on a finer mesh, with the empty bands raised by HSE06's shift. Tauc's line is fitted where α is 30,000 to 200,000 per cm, and no gap is given where it ends well below the cells' lowest transitions. The index is at 633 nm, from ε∞ in a finite field, with that spectrum's dispersion.", "check_against_measurements": {"summary": "Against measurements on dense films and bulk glasses of oxides and oxynitrides, this method's mean error, and its root-mean-square error in a change, were: density 1% low and 5% (45 cases); Young's modulus 18% low and 21% (29 cases); index 1% high and 3% (34 cases); dielectric constant κ 3% low and 37% (76 cases); Tauc gap 13% low and 23% (31 cases, and 1 with no value). Over amorphous materials of all sorts, they were 1% high and 2% for 50 bond lengths, and 1% high and 13% for 53 coordination numbers. No formation energy or thermal conductivity was compared.", "properties": {"density": {"bar": "met", "least_change_taken_as_resolved": "12%"}, "Young's modulus": {"bar": "missed, with an error in a change of 21% (23% among films), against a bar of 11% and 64% for predicting no change", "least_change_taken_as_resolved": "26%"}, "refractive index": {"bar": "missed, with an error in a change of 4.1% among films, against a bar of 3.5% and 19% for predicting no change", "least_change_taken_as_resolved": "7%"}, "dielectric constant κ": {"bar": "missed, with an error in a change of 37% (45% among films), against a bar of 15% and 90% for predicting no change", "least_change_taken_as_resolved": "57%"}, "Tauc gap": {"bar": "missed, with an error in a change of 23%, against a bar of 9% and 39% for predicting no change", "least_change_taken_as_resolved": "26%"}, "mean bond length": {"bar": "missed, with an error in a change of 2.7% among films, against a bar of 2% and 22% for predicting no change", "least_change_taken_as_resolved": "4%"}, "mean coordination number": {"bar": "missed, with an error in a change of 13% (15% among films), against a bar of 10% and 69% for predicting no change", "least_change_taken_as_resolved": "17%"}}}, "known_limit": "In the comparison with measurements, five of nine films with much La or Zr had a calculated κ of 1.6 to 1.8 times the measured one, though two of LaLuO₃ had a third too little. So a rise in κ that comes from adding either may not be real.", "atoms_in_the_cell": {"O": 68, "Ta": 16, "Zr": 14}, "density_g_per_cm3": 7.199, "youngs_modulus_gpa": 141.768, "mean_coordination": 6.3, "mean_bond_length_angstrom": 2.064, "formation_energy_ev_per_atom": -3.32, "static_dielectric_constant": 26.434, "refractive_index": 2.215, "tauc_gap_ev": 4.722, "bulk_modulus_gpa": 120.612, "shear_modulus_gpa": 54.355, "electronic_dielectric_constant": 4.71, "hse06_gap_between_levels_at_gamma_ev": 4.707, "failures": [], "structure_from_the_learned_potential": {"cubic_cell_side_angstrom": 10.913, "positions_angstrom": {"O": [[10.269, 1.345, 3.5], [9.914, 0.772, 6.138], [7.323, 5.044, 2.827], [0.89, 7.09, 9.001], [5.314, 6.056, 4.793], [1.141, 7.372, 4.134], [3.143, 4.277, 5.055], [2.608, 10.288, 10.377], [2.591, 2.457, 7.086], [2.333, 4.725, 8.419], [9.915, 3.359, 1.712], [0.554, 8.077, 0.857], [6.537, 10.126, 9.42], [0.102, 3.112, 5.597], [4.192, 5.5, 2.347], [8.83, 7.818, 2.545], [5.311, 0.223, 3.803], [8.339, 3.276, 4.751], [9.66, 7.857, 5.504], [5.307, 10.72, 6.932], [1.643, 4.885, 2.566], [6.962, 2.436, 8.558], [6.077, 7.614, 2.014], [2.492, 10.254, 2.844], [5.494, 3.607, 6.286], [8.407, 3.998, 9.985], [2.579, 7.434, 6.4], [6.602, 10.175, 1.911], [5.179, 3.215, 3.48], [8.187, 8.038, 10.879], [8.058, 5.663, 5.677], [10.138, 5.163, 3.755], [3.524, 3.224, 1.255], [3.57, 6.524, 10.434], [9.681, 6.069, 0.817], [5.8, 8.087, 6.794], [10.804, 9.665, 3.488], [9.254, 7.974, 8.253], [0.77, 4.61, 0.062], [0.484, 0.516, 1.377], [4.5, 0.576, 1.196], [5.074, 8.946, 0.19], [8.941, 3.684, 7.233], [0.492, 9.15, 6.755], [7.875, 1.662, 2.759], [6.15, 2.591, 0.521], [4.203, 5.872, 7.264], [7.051, 6.052, 8.195], [8.161, 10.535, 4.193], [7.212, 1.136, 6.013], [6.166, 5.784, 0.152], [10.522, 9.685, 9.734], [8.69, 0.735, 8.492], [2.167, 2.223, 3.232], [3.37, 8.036, 1.969], [1.495, 0.575, 5.241], [7.822, 9.769, 7.013], [2.2, 2.085, 10.075], [8.529, 10.9, 0.375], [4.553, 8.788, 4.499], [10.227, 1.903, 10.369], [7.335, 8.298, 4.828], [3.766, 8.652, 8.493], [0.082, 3.049, 8.271], [0.001, 5.805, 6.495], [4.679, 3.759, 9.151], [0.635, 0.532, 8.133], [4.76, 0.838, 9.125]], "Ta": [[0.705, 7.496, 5.946], [7.225, 9.615, 0.237], [0.918, 1.711, 6.624], [3.241, 3.892, 2.963], [9.715, 4.582, 5.607], [8.712, 1.395, 4.803], [6.701, 0.595, 7.93], [4.282, 9.947, 9.665], [1.192, 0.674, 3.355], [3.789, 4.023, 6.78], [9.047, 8.83, 4.011], [4.479, 7.355, 5.766], [4.609, 6.763, 1.093], [10.752, 4.923, 1.942], [1.316, 3.643, 9.541], [9.011, 2.674, 8.827]], "Zr": [[6.253, 10.026, 5.299], [2.805, 6.807, 8.644], [7.691, 6.41, 1.521], [9.809, 9.979, 7.746], [7.805, 7.428, 6.882], [1.414, 8.509, 2.513], [5.921, 1.669, 2.335], [9.509, 1.425, 1.458], [4.609, 9.75, 2.384], [4.413, 2.314, 10.562], [10.291, 7.667, 10.172], [6.565, 4.482, 4.574], [6.532, 4.601, 9.356], [0.828, 0.353, 10.218]]}}, "structure_relaxed_by_dft": {"cubic_cell_side_angstrom": 10.666, "positions_angstrom": {"O": [[10.228, 1.12, 3.374], [9.938, 0.685, 5.928], [7.013, 4.194, 2.459], [0.686, 6.816, 8.832], [4.704, 5.855, 5.326], [1.262, 7.397, 4.145], [2.715, 4.219, 4.848], [2.9, 9.81, 9.726], [2.628, 2.603, 7.134], [2.175, 4.822, 8.046], [9.44, 3.434, 1.574], [0.931, 8.501, 0.293], [6.657, 9.985, 9.071], [0.293, 3.121, 5.636], [4.63, 5.869, 2.542], [7.796, 6.537, 2.603], [5.426, 0.28, 3.585], [8.387, 2.951, 4.643], [9.371, 7.641, 5.041], [5.149, 10.392, 6.975], [1.966, 5.652, 2.307], [6.823, 2.65, 8.629], [5.928, 8.332, 1.752], [2.055, 9.751, 2.97], [5.1, 3.588, 6.98], [8.378, 4.251, 9.871], [2.402, 6.635, 6.412], [5.062, 10.334, 0.5], [5.08, 3.765, 3.989], [7.95, 7.617, 0.012], [7.784, 5.441, 5.328], [10.257, 4.927, 3.682], [4.073, 3.25, 1.751], [3.302, 6.178, 10.521], [10.058, 5.982, 0.979], [5.815, 7.986, 6.878], [10.024, 8.428, 2.476], [9.088, 7.815, 8.042], [1.147, 4.121, 0.117], [0.554, 0.54, 1.272], [3.267, 0.942, 1.927], [5.163, 8.068, 9.906], [8.83, 3.627, 7.117], [0.539, 8.895, 6.592], [7.764, 1.485, 2.817], [6.12, 2.139, 0.762], [4.351, 5.849, 7.853], [7.06, 5.817, 7.959], [7.988, 9.935, 3.971], [6.992, 1.049, 5.833], [6.05, 5.514, 0.128], [9.91, 9.636, 9.515], [8.475, 0.94, 8.078], [1.602, 3.046, 2.669], [3.401, 8.046, 1.668], [1.864, 1.035, 4.859], [7.826, 9.404, 6.527], [2.196, 1.615, 10.064], [8.091, 10.288, 0.973], [4.27, 8.755, 4.669], [9.685, 1.667, 10.199], [6.758, 7.729, 4.57], [3.443, 8.444, 7.719], [0.281, 2.85, 8.316], [10.272, 5.759, 6.47], [3.913, 3.493, 9.633], [0.818, 0.37, 7.962], [4.818, 0.986, 8.919]], "Ta": [[0.609, 7.237, 5.841], [6.847, 9.179, 0.225], [1.084, 1.668, 6.518], [3.336, 4.371, 3.039], [9.491, 4.338, 5.423], [8.617, 1.11, 4.602], [6.555, 0.925, 7.801], [4.538, 9.65, 8.864], [1.534, 0.984, 2.959], [3.514, 4.407, 6.593], [8.506, 8.129, 3.472], [4.201, 7.514, 6.079], [4.747, 6.825, 0.815], [0.316, 4.512, 1.948], [1.923, 3.356, 9.315], [8.969, 2.803, 8.782]], "Zr": [[6.165, 9.725, 5.229], [2.604, 6.77, 8.734], [8.016, 5.162, 0.994], [9.595, 9.828, 7.494], [7.746, 7.176, 6.675], [1.407, 7.897, 2.203], [5.966, 2.388, 2.713], [9.256, 1.295, 1.422], [4.207, 9.812, 2.404], [4.263, 1.764, 0.128], [9.963, 7.623, 9.982], [6.341, 5.54, 3.92], [5.854, 4.573, 8.75], [1.021, 10.54, 10.028]]}}, "run_times": ["melt and quench on the learned potential PET-MAD-S 1.6, 6 runs (98 to 102 atoms): 4,471 to 7,698 s each on 4 vCPUs (AMD EPYC, Intel Xeon).", "r²SCAN+rVV10 relaxation in VASP, 6 runs (98 to 102 atoms): 321 to 2,901 s each on 16 vCPUs (AMD EPYC, Intel Xeon).", "r²SCAN response to a field in VASP, 4 runs (98 atoms): 997 to 3,626 s each on 16 vCPUs (AMD EPYC, Intel Xeon).", "r²SCAN+rVV10 force constants in VASP, 4 runs (98 atoms): 465 to 738 s each on 16 vCPUs (AMD EPYC, Intel Xeon).", "r²SCAN+rVV10 elastic constants in VASP, 6 runs (98 to 102 atoms): 708 to 1,314 s each on 16 vCPUs (AMD EPYC, Intel Xeon).", "HSE06 levels in VASP, 4 runs (98 atoms): 183 to 275 s each on 16 vCPUs (AMD EPYC, Intel Xeon).", "r²SCAN optical spectrum in VASP, 4 runs (98 atoms): 472 to 1,232 s each on 16 vCPUs (AMD EPYC, Intel Xeon)."]}